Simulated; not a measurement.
{"formula": "CsLu7S11", "space_group": "Cmce", "property": "relaxed structure and ground state", "method": {"name": "r²SCAN0", "program": "dft", "in_general": "The crystal is relaxed with density functional theory in a plane-wave PAW code, using r²SCAN0, a hybrid of r²SCAN with a quarter of exact exchange, with spin. DFT starts from a learned potential's guess (PET-MAD or PET-OMat) where that lies near the starting structure, and from the starting structure too where the guess goes far. A few collinear magnetic orders are tried wherever a moment survives, and the relaxation keeps the starting symmetry unless such an order lowers it. All this is at 0 K, for perfectly ordered crystals, without zero-point energy, spin–orbit coupling, a Hubbard U or long-range dispersion forces. Here r²SCAN relaxes each crystal first and searches its magnetic orders. r²SCAN0 then relaxes it again on a coarser k-mesh, and its energy is corrected to the usual mesh by the change that r²SCAN shows between the two. In HSE06, where we tested it, that leaves an error of about 2 meV per atom in an insulator, and up to 20 in a metal. Where both functionals give a crystal no moments and a gap of over 0.15 eV, and r²SCAN shows that the coarser mesh displaces its structure, that is corrected in the same way.", "caveats": ["Here k is in the reciprocal axes of the conventional cell. r²SCAN0 is meant for wide gaps. In our tests, those that it put under 5 eV were 0.8 eV too wide on average."]}, "values": {"volume_Å3_per_atom": 25.41, "density_g_per_cm3": 5.88, "formation_energy_eV_per_atom": -2.405, "band_gap_eV": 3.84, "least_direct_gap_eV": 3.91, "magnetic_order": "none"}, "structure": {"cell": {"a": 15.323, "b": 13.39, "c": 18.822}, "sites": [["Cs", "8f", 0, 0.0892, 0.093], ["Lu", "8c", 0.25, 0.25, 0], ["Lu", "8d", 0.3771, 0, 0], ["Lu", "8f", 0, 0.0968, 0.6758], ["Lu", "16g", 0.1273, 0.1744, 0.3264], ["Lu", "16g", 0.2437, 0.0794, 0.841], ["S", "8e", 0.25, 0.2637, 0.25], ["S", "8f", 0, 0.0729, 0.4089], ["S", "8f", 0, 0.2377, 0.247], ["S", "16g", 0.1268, 0.16, 0.5825], ["S", "16g", 0.1296, 0.1734, 0.9161], ["S", "16g", 0.1299, 0.0026, 0.7446], ["S", "16g", 0.2427, 0.0862, 0.4176]], "relaxed_in": "r²SCAN0", "starting_structure": "a measured one from the Crystallography Open Database", "before_relaxation": {"space_group": "Cmce", "cell": {"a": 15.228, "b": 13.357, "c": 18.777}, "sites": [["Cs", "8f", 0, 0.0896, 0.0911], ["Lu", "8c", 0.25, 0.25, 0], ["Lu", "8d", 0.3768, 0, 0], ["Lu", "8f", 0, 0.0969, 0.6758], ["Lu", "16g", 0.1271, 0.1743, 0.3265], ["Lu", "16g", 0.2432, 0.0795, 0.8411], ["S", "8e", 0.25, 0.2638, 0.25], ["S", "8f", 0, 0.0742, 0.4089], ["S", "8f", 0, 0.2363, 0.246], ["S", "16g", 0.1264, 0.1603, 0.5821], ["S", "16g", 0.1277, 0.1727, 0.9165], ["S", "16g", 0.1295, 0.0023, 0.7449], ["S", "16g", 0.2438, 0.0862, 0.4177]]}}, "measured": ["Measured at an unlisted temperature: a = 15.228 Å, b = 13.357 Å and c = 18.777 Å (Lin et al., Inorganic Chemistry, 2012; COD 4328906). The relaxed volume is 1.1% larger. In the measured cell, the relaxed fractional coordinates put every atom within 0.04 Å of its measured place."], "notes_on_the_results": {"notes": ["Relaxed CsLu₇S₁₁: space group Cmce, 76 atoms in the primitive cell, 25.41 Å³ per atom, 5.88 g/cm³", "Neighbours: Cs has 11 S at 3.51 to 4.04 Å. Lu1, Lu2, Lu4 and Lu5 have 6 S at 2.58 to 2.84 Å [LuS₆ octahedron, angles 82 to 99°]. Lu3 has 6 S at 2.59 to 2.78 Å [LuS₆ octahedron, angles 83 to 99°]. S1 has 4 Lu (2 at 2.65 and 2 at 2.71 Å). S2 has 5 Lu (2 at 2.73, 1 at 2.78 and 2 at 2.84 Å). S3 has 3 Lu (1 at 2.59 and 2 at 2.60 Å) and 1 Cs at 3.51 Å. S4 and S6 have 4 Lu at 2.65 to 2.75 Å and 1 Cs at 3.85 to 3.88 Å. S5 has 3 Lu (1 at 2.58, 1 at 2.64 and 1 at 2.65 Å) and 2 Cs at 4.04 Å. S7 has 4 Lu at 2.65 to 2.73 Å and 1 Cs at 3.95 Å. The shortest Lu–Lu distance is 3.43 Å.", "Formation energy: −2.405 eV per atom, from bcc Cs (space group Im-3m), hcp Lu (space group P6_3/mmc, ferromagnetic in the lowest state that our search found in r²SCAN0, unlike the real metal) and orthorhombic S₈ (space group Fddd).", "Magnetism: no moments.", "r²SCAN had relaxed the crystal to 25.23 Å³ per atom.", "Band gap (r²SCAN0): 3.84 eV, indirect, from Γ to the zone-boundary point k = (1, 0, 0). The least direct gap is 3.91 eV, at the zone-boundary point k = (1, 0, 0). On this structure r²SCAN's gap is 2.30 eV, and its least direct gap is 2.36 eV. Here k is in the reciprocal axes of the conventional cell. r²SCAN0 is meant for wide gaps. In our tests, those that it put under 5 eV were 0.8 eV too wide on average."]}, "run_times": {"this_calculation": ["The learned potential PET-MAD, first guess at the structure, which DFT may not use (76 atoms): 10 s on 4 vCPUs (Intel Xeon).", "r²SCAN single point, 3 runs (76 atoms): from 60 s (8 k-points, spin-polarised) to 1.9 min (32 k-points) on 16 vCPUs, summing to 4.5 min.", "r²SCAN single point (76 atoms, 2 k-points): 38 s on 4 vCPUs (AMD EPYC).", "r²SCAN relaxation (76 atoms, 8 k-points, 5 steps): 69 s on 16 vCPUs (AMD EPYC).", "r²SCAN0 relaxation (76 atoms, 2 k-points, 5 steps): 6.6 min on 32 vCPUs (AMD EPYC).", "r²SCAN single point with band energies, 2 runs (76 atoms, 8 k-points): 54 s (bands at 8 k-points) and 59 s (bands at 12 k-points) on 16 vCPUs (Intel Xeon).", "r²SCAN0 single point (76 atoms, 4 k-points): 2.2 min on 32 vCPUs (AMD EPYC).", "Together these used 6.7 vCPU-hours."]}}